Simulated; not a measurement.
{"formula": "Y4Mg3Mn2", "space_group": "P2/m", "property": "electric field gradients and quadrupole couplings", "method": {"name": "r²SCAN", "program": "dft", "known_error": "In our tests on 74 crystals, none a known magnet or with a U, 83 quadrupole couplings lay typically 10% from the measured ones, but small ones can be far off, and in four salts with nearly degenerate d orbitals Fe's Mössbauer splittings were mostly 1.6 to 3 times too large."}, "notes": ["The gradients are for atoms at rest. Vzz is the tensor's principal value of largest size. A coupling is the size of eQVzz/h, for the isotope's tabulated quadrupole moment Q (Stone, IAEA, INDC(NDS)-0833, 2021). A site's number counts its element's sites in the structure's order.", "The gradients are those of the magnetic state, whose order, uneven filling of the orbitals or slight distortion can give a site a gradient or an asymmetry that the structure's symmetry forbids. Where it makes a site's atoms differ, the largest is given. An NQR line leaves out the hyperfine field of that order, which would split it.", "The remaining notes are on the crystal's structure and ground state.", "r²SCAN can give a metal moments that are too large, or that the real one lacks, and can choose the wrong order."], "caution": "Some of these results are doubtful; see the notes after them.", "structure": {"cell": {"a": 7.765, "b": 3.51, "c": 8.766, "beta": 104.45}, "sites": [["Y", "2m", 0.0534, 0, 0.7038], ["Y", "2m", 0.3872, 0, 0.1984], ["Mg", "1b", 0, 0.5, 0], ["Mg", "2n", 0.3066, 0.5, 0.5226], ["Mn", "2n", 0.3374, 0.5, 0.8979]], "relaxed_in": "r²SCAN", "starting_structure": "a calculated one from the Open Quantum Materials Database"}, "values": {"sites": {"Y1": {"Vzz_1e21_V_per_m2": 3.25, "asymmetry": 0.05}, "Y2": {"Vzz_1e21_V_per_m2": 1.59, "asymmetry": 0.88}, "Mg1": {"Vzz_1e21_V_per_m2": -1.11, "asymmetry": 0.92, "isotope": "25Mg", "quadrupole_coupling_size_MHz": 5.32, "highest_NQR_line_MHz": 1.43}, "Mg2": {"Vzz_1e21_V_per_m2": 0.78, "asymmetry": 0.35, "isotope": "25Mg", "quadrupole_coupling_size_MHz": 3.77, "highest_NQR_line_MHz": 1.11}, "Mn": {"Vzz_1e21_V_per_m2": 3.27, "asymmetry": 0.81, "Vzz_axis": "along b", "isotope": "55Mn", "quadrupole_coupling_size_MHz": 26.1, "highest_NQR_line_MHz": 7.13}}}, "ground_state": {"method": "r²SCAN", "program": "dft", "energy_above_hull_meV_per_atom": 63, "magnetic_order": "antiferromagnetic", "kind_of_order_is_decided_in_this_method": false}, "notes_on_the_results": {"notes": ["By Löwdin's projections, Mn's d orbitals hold 5.56 electrons, and dxy + dx²−y² − (dxz + dyz)/2 − dz² is +0.04, with z along the axis of Vzz. These counts move charge from anions to cations, so they compare only between sites with like neighbours, and to about 0.03 electron. A positive imbalance makes Vzz more positive, but uneven p orbitals, which aren't counted, often outweigh it.", "At Y1, Y2, Mg1 and Mg2, a coarser mesh of k-points may change the gradient by up to a quarter, or by 0.04 × 10²¹ V/m² where it is small.", "Where the asymmetry is near 1, Vzz's sign and axis say little.", "The remaining notes are on the crystal's structure and ground state.", "The magnetic order is undecided, since the lowest states are too close to rank with confidence."]}, "run_times": {"this_property": ["r²SCAN single point with electric field gradients, 2 runs (18 atoms, spin-polarised): 3.4 min (192 k-points) and 4.0 min (420 k-points) on 16 vCPUs (Intel Xeon).", "r²SCAN single point (18 atoms, 192 k-points, spin-polarised): 68 s on 16 vCPUs (AMD EPYC).", "Together these used 2.3 vCPU-hours."]}}